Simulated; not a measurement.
{"formula": "Pd3PtZn4", "space_group": "Pmmm", "property": "electric field gradients and quadrupole couplings", "method": {"name": "r²SCAN", "program": "our DFT code", "known_error": "These runs use's own PAW data, which differ from the ground state's."}, "notes": ["The gradients are for atoms at rest. Vzz is the tensor's principal value of largest size. A coupling is the size of eQVzz/h, for the isotope's tabulated quadrupole moment Q (Stone, IAEA, INDC(NDS)-0833, 2021). A site's number counts its element's sites in the structure's order.", "Spin–orbit coupling is left out, which can move the gradients at and beside Pt. In our tests it moved some heavy elements' by next to nothing, and Bi's in Bi₂Se₃ by over half.", "We haven't compared a gradient at Pt with measurement, so the known error doesn't cover it."], "caution": "Some of these results are doubtful; see the notes after them.", "structure": {"cell": {"a": 2.902, "b": 4.389, "c": 8.784}, "sites": [["Pd", "1a", 0, 0, 0], ["Pd", "2r", 0, 0.5, 0.2476], ["Pt", "1c", 0, 0, 0.5], ["Zn", "1f", 0.5, 0.5, 0], ["Zn", "1h", 0.5, 0.5, 0.5], ["Zn", "2s", 0.5, 0, 0.2496]], "relaxed_in": "r²SCAN", "starting_structure": "a calculated one from the Alexandria database"}, "values": {"sites": {"Pd1": {"Vzz_1e21_V_per_m2": -1.98, "asymmetry": 0.58, "isotope": "105Pd", "quadrupole_coupling_size_MHz": 31.6, "highest_NQR_line_MHz": 8.97}, "Pd2": {"Vzz_1e21_V_per_m2": -0.93, "asymmetry": 0.08, "isotope": "105Pd", "quadrupole_coupling_size_MHz": 14.9, "highest_NQR_line_MHz": 4.45}, "Pt": {"Vzz_1e21_V_per_m2": -9.35, "asymmetry": 0.26, "Vzz_axis": "along a (towards a neighbouring Pt)"}, "Zn1": {"Vzz_1e21_V_per_m2": 0.87, "asymmetry": 0.49, "isotope": "67Zn", "quadrupole_coupling_size_MHz": 2.56, "highest_NQR_line_MHz": 0.737}, "Zn2": {"Vzz_1e21_V_per_m2": -2.61, "asymmetry": 0.52, "isotope": "67Zn", "quadrupole_coupling_size_MHz": 7.7, "highest_NQR_line_MHz": 2.21}, "Zn3": {"Vzz_1e21_V_per_m2": -1.41, "asymmetry": 0.04, "isotope": "67Zn", "quadrupole_coupling_size_MHz": 4.17, "highest_NQR_line_MHz": 1.25}}}, "ground_state": {"method": "r²SCAN", "program": "our DFT code", "energy_above_hull_meV_per_atom": 15, "magnetic_order": "none"}, "notes_on_the_results": {"notes": ["By Löwdin's projections in our DFT code, Pt's d orbitals hold 9.34 electrons, and dxy + dx²−y² − (dxz + dyz)/2 − dz² is +0.06, with z along the axis of Vzz. These counts move charge from anions to cations, so they compare only between sites with like neighbours, and to about 0.03 electron. A positive imbalance makes Vzz more positive, but uneven p orbitals, which aren't counted, often outweigh it.", "The gradient at Pd1, Pd2 and Pt is what is left of large parts that cancel. In our repeats of gradients over 0.3 × 10²¹ V/m² that passed our other checks, our DFT code's and VASP's sizes differed by over a quarter at 3 of 36 sites of Pd.", "At Pd1, Pd2, Zn1, Zn2 and Zn3, a coarser mesh of k-points may change the gradient by up to a quarter, or by 0.04 × 10²¹ V/m² where it is small."]}, "run_times": {"this_property": ["Our DFT code, r²SCAN single point with electric field gradients (8 atoms, 3,528 k-points): 2.4 min on 4 vCPUs (Intel Xeon).", "Our DFT code, r²SCAN single point with electric field gradients on a coarser k-mesh as a check (8 atoms, 1,600 k-points): 70 s on 4 vCPUs (Intel Xeon).", "Our DFT code, r²SCAN single point (8 atoms, 768 k-points): 44 s on 4 vCPUs (AMD EPYC).", "Together these used 17 vCPU-minutes."]}}